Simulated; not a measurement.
{"formula": "Ti6RhGa5", "space_group": "Immm", "property": "plasma frequency and Fermi velocity", "method": {"name": "r²SCAN", "program": "The DFT code and BoltzTraP2 26.3.1", "known_error": "In our tests on 28 metals, its plasma frequencies missed the measured ones by 13% in the median and were mostly too high, most of all in the magnets Fe and FeSn, at 1.7 and 2.6 times the measured."}, "notes": ["BoltzTraP2 interpolated the bands from 10333 irreducible k-points. The sums over the Fermi surface are at 300 K, without spin–orbit coupling, averaged over magnetic domains. The plasma frequency is Drude's, unscreened. All electrons are taken to have one mean free path λ, which isn't calculated. Correlations that make electrons heavier are left out.", "These are the figures of the magnetic order that is given, and can change much with that order."], "caution": "The crystal's structure or ground state is in some doubt; see the notes after the results.", "structure": {"cell": {"a": 3.903, "b": 7.882, "c": 11.99}, "sites": [["Ti", "4g", 0, 0.2454, 0], ["Ti", "8l", 0, 0.2493, 0.3329], ["Rh", "2b", 0, 0.5, 0.5], ["Ga", "2c", 0.5, 0.5, 0], ["Ga", "4i", 0, 0, 0.1615], ["Ga", "4j", 0.5, 0, 0.3354]], "relaxed_in": "r²SCAN", "starting_structure": "a calculated one from the Alexandria database"}, "values": {"plasma_frequency_eV": 1.79, "rms_fermi_velocity_1e5_m_per_s": 1.74, "resistivity_times_mean_free_path_1e-16_ohm_m2": 29.8, "lowest_plasma_frequency_eV": 1.75, "highest_plasma_frequency_eV": 1.84, "resistivity_times_mean_free_path_along_best_axis_1e-16_ohm_m2": 29.3, "resistivity_times_mean_free_path_along_worst_axis_1e-16_ohm_m2": 30.7}, "ground_state": {"method": "r²SCAN", "program": "dft", "energy_above_hull_meV_per_atom": 25, "magnetic_order": "antiferromagnetic"}, "notes_on_the_results": {"notes": ["The plasma frequency is 1.84 eV along a, 1.77 along b and 1.75 along c, with a root mean square of 1.79. On their own k-mesh, these sums have 0.62 states per eV and atom at the Fermi level.", "The resistivity times λ is 29.3 × 10⁻¹⁶ Ω m² along c, 29.3 along a and 30.7 along b, with a harmonic mean of 29.8.", "The remaining notes are on the crystal's structure and ground state.", "DFT often gives a metal weak moments that the real one lacks, so this one's may not be real.", "In its magnetic order, a distortion shifts atoms by up to 0.01 Å, which is averaged out in the structure that is given."]}, "run_times": {"this_property": ["r²SCAN single point with band energies, 44 runs (24 atoms, 320 k-points, spin-polarised): from 94 s (bands at 63 k-points) to 6.3 min (bands at 416 k-points) on 16 vCPUs (AMD EPYC), summing to 2.7 h.", "BoltzTraP2, band interpolation and Boltzmann transport, 4 runs (24 atoms): from 3 s (22 bands, 63 irreducible k-points) to 12 s (24 bands, 1,288 irreducible k-points) on 4 vCPUs (AMD EPYC), summing to 26 s.", "BoltzTraP2, band interpolation and Boltzmann transport, 2 runs (24 atoms, 24 bands): 46 s (3,744 irreducible k-points) and 7.6 min (10,333 irreducible k-points) on 32 vCPUs (AMD EPYC).", "Together these used 48 vCPU-hours."]}}